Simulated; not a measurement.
{"conductor": "TiSi2 (C54)", "space_group": "Fddd", "boundary": "(131) twin boundary", "disorientation_deg": 67, "guest": "Ru in place of Ti", "series": ["The resistance that guests add to the (131) twin boundary of TiSi2 (C54)", "The resistance that Ru adds to conductors' grain boundaries"], "method": "Landauer transmission at zero bias between two semi-infinite perfect crystals, from plane-wave PAW DFT in our DFT code, in r²SCAN, PBEsol and LAK (the meta-GGA of Lebeda, Aschebrock and Kümmel), all on one structure. The junction's potential comes from a slab of 132 atoms, with about 15 Å or more of each crystal, k-points that span 38 Å or more, a Gaussian smearing of 0.1 eV and no search for lower electronic states. Each crystal's potential comes from a bulk run of its own. The plane waves fade out smoothly around 450 eV in r²SCAN, 360 eV in PBEsol and 570 eV in LAK. The conductance per area, G, is averaged over the electrons' energies at 300 K, with the atoms at rest, and is summed over 661 inequivalent k-points in r²SCAN, which the program refined. With G₁ and G₂ the perfect crystals' ballistic conductances, the specific resistance is 1/G − (1/G₁ + 1/G₂)/2, a formula that takes the arriving electrons' directions to be randomised. 1 fΩ m² is 10⁻¹⁵ Ω m². Those sizes and methods are of the cell with 2.74 guests per nm². The clean boundary has the same cutoffs, in its own repeat.", "structure_found_by": "The clean boundary is flat, ordered and at 0 K. 1,175 trials on interatomic potentials, ranked by the learned potential PET-MAD, proposed its forms, at the crystal's own composition. r²SCAN relaxed the best in a periodic bicrystal, whose boundaries are about 14 Å apart, and this is the lowest that ended soundly, or the simplest that ties with it. It was then set between two perfect crystals at r²SCAN's lattice, which were held at the offset of that bicrystal's grains, and r²SCAN relaxed the 21 Å between them again, in a slab with about 7 Å or more of each. At 1.37 guests per nm², a learned potential proposed the guest's sites, r²SCAN relaxed 6 of them, and the lowest sound one was taken. Each denser cell starts from that site in a smaller repeat, with no new search, so it needn't be the lowest form at its coverage, and whether it would form wasn't calculated. Every cell was relaxed as a bicrystal with guests at one of its two boundaries, whose grains could part and slide, and then between perfect crystals as the clean one was. The guests are an ordered array, and not a random one. The dilute guest had no moment over 0.1 μB, so no cell has spin.", "tests": "On 15 ordered grain boundaries in 11 conductors, 25 Å of each crystal in the slab changed the resistance by at most 0.5%. Relaxing a region about 10 Å thicker around each of those boundaries changed its resistance by at most 2%. As a second code, SIESTA with TBtrans repeated 200 of our smaller ordered boundaries in PBEsol, on the same structures and by the same formula. Of those, 95 had a guest, and 183 were drawn at random. It gave no result on 2 more. Our DFT code's whole resistance differed from SIESTA's by a median 1.3%, and by at most 20%. In seven null tests, in which the guest was the host's own atom in a shaken supercell, the resistance came within 1.5% of the clean boundary's, and our margin for a real change is twice that. Without the refined run, what the guests add in the main method moved by a median 0.2% of the clean boundary's resistance, and by at most 3%, in 51 cells of 19 cases. A null test at copper's coherent twin was then 3.6% off, so without that run the margin is 7% at a boundary that reflects under a tenth.", "lab_check": "We found no usable measurement of what a known amount of an impurity adds to a boundary's resistance. On elemental metals' clean boundaries this method missed its lab check, as in earlier studies, since real polycrystals resisted up to several times as much.", "the_dilute_site": {"about": "In r²SCAN, PBEsol and RPBE, on r²SCAN's structures, scaled to each method's lattice, at a fixed length and at 0 K. A negative energy favours the boundary over the guest's lowest such site in the bulk. In 20 tests, twice the area moved such an energy by about 0.04 eV on average (3 to 6% of the mean size), and by 0.2 eV at most. The lab check above isn't of these energies.", "sort": "in place of Ti", "distance_from_the_boundary's_plane_A": 1.2, "segregation_energy_eV": {"r²SCAN": -0.26, "PBEsol": -0.24, "RPBE": -0.27}}, "by_coverage": [{"guests_per_nm2": 1.37, "guests'_spacing_along_their_rows_and_between_those_A": [8.3, 8.8], "doubts": ["Some of these results are doubtful; see the notes after them."], "results": {"r²SCAN": {"specific_resistance_fOhm_m2": 1.94, "conductance_per_fOhm_m2": 0.2825, "perfect_crystal's_ballistic_conductance_per_fOhm_m2": 0.624, "percent_of_channels_reflected": 54.7, "program's_estimate_of_the_k_sum's_error_in_the_conductance_percent": 0.7}, "PBEsol": {"specific_resistance_fOhm_m2": 1.93, "conductance_per_fOhm_m2": 0.2828, "perfect_crystal's_ballistic_conductance_per_fOhm_m2": 0.623, "percent_of_channels_reflected": 54.6, "program's_estimate_of_the_k_sum's_error_in_the_conductance_percent": 0.7}, "LAK": {"specific_resistance_fOhm_m2": 1.93, "conductance_per_fOhm_m2": 0.284, "perfect_crystal's_ballistic_conductance_per_fOhm_m2": 0.628, "percent_of_channels_reflected": 54.8, "program's_estimate_of_the_k_sum's_error_in_the_conductance_percent": 0.7}}, "clean_boundary's_specific_resistance_fOhm_m2": {"r²SCAN": 1.94, "PBEsol": 1.92, "LAK": 1.91}, "added_resistance_fOhm_m2": {"r²SCAN": 0.0, "PBEsol": 0.01, "LAK": 0.02}, "added_as_percent_of_the_clean": {"r²SCAN": 0, "PBEsol": 1, "LAK": 1}, "agreement": "The change is within our margin of 3% in every method.", "in_r²SCAN": {"guest's_neighbours_within_1.25_times_its_shortest_bonds_A": {"Si": [2.43, 2.46, 2.54, 2.59, 2.6, 2.61, 2.63, 2.64, 2.69]}, "widening_over_the_clean_boundary_A": 0.04, "grains'_slide_from_the_start_A": 0.06, "largest_change_in_a_distance_under_3.5_A_from_the_start_A": 0.05, "guest's_Bader_charge_e": -0.89}, "notes_on_the_results": {"doubts": ["In r²SCAN and PBEsol and LAK this cell or the clean one lacks the second, refined self-consistent run, so their difference is less sure."]}}, {"guests_per_nm2": 2.74, "guests'_spacing_along_their_rows_and_between_those_A": [4.9, 7.5], "doubts": ["Some of these results are doubtful; see the notes after them."], "results": {"r²SCAN": {"specific_resistance_fOhm_m2": 2.74, "conductance_per_fOhm_m2": 0.2305, "perfect_crystal's_ballistic_conductance_per_fOhm_m2": 0.624, "percent_of_channels_reflected": 63.1, "program's_estimate_of_the_k_sum's_error_in_the_conductance_percent": 0.8}, "PBEsol": {"specific_resistance_fOhm_m2": 2.73, "conductance_per_fOhm_m2": 0.2306, "perfect_crystal's_ballistic_conductance_per_fOhm_m2": 0.622, "percent_of_channels_reflected": 62.9, "program's_estimate_of_the_k_sum's_error_in_the_conductance_percent": 0.7}, "LAK": {"specific_resistance_fOhm_m2": 2.73, "conductance_per_fOhm_m2": 0.2311, "perfect_crystal's_ballistic_conductance_per_fOhm_m2": 0.628, "percent_of_channels_reflected": 63.2, "program's_estimate_of_the_k_sum's_error_in_the_conductance_percent": 0.8}}, "clean_boundary's_specific_resistance_fOhm_m2": {"r²SCAN": 1.94, "PBEsol": 1.92, "LAK": 1.91}, "added_resistance_fOhm_m2": {"r²SCAN": 0.79, "PBEsol": 0.81, "LAK": 0.82}, "added_as_percent_of_the_clean": {"r²SCAN": 41, "PBEsol": 42, "LAK": 43}, "agreement": "All 3 methods with a value have it raise the resistance, by 41% to 43%.", "in_r²SCAN": {"guest's_neighbours_within_1.25_times_its_shortest_bonds_A": {"Si": [2.42, 2.49, 2.54, 2.58, 2.6, 2.6, 2.63, 2.65, 2.78]}, "widening_over_the_clean_boundary_A": 0.06, "grains'_slide_from_the_start_A": 0.08, "largest_change_in_a_distance_under_3.5_A_from_the_start_A": 0.22, "guest's_Bader_charge_e": -0.87}, "notes_on_the_results": {"doubts": ["In r²SCAN and PBEsol and LAK this cell or the clean one lacks the second, refined self-consistent run, so their difference is less sure."]}}], "the_boundary": {"about": "In r²SCAN, for the clean boundary in the periodic bicrystal. A bond joins unlike atoms within 3.47 Å. An atom is disturbed if its neighbours lie, as a root mean square, over a tenth of the shortest bond from their places in either grain.", "lattice_constants_A": [4.779, 8.228, 8.521], "energy_J_m2": 0.543, "excess_volume_A3_per_A2": -0.03, "repeat's_area_A2": 36.6, "the_boundary's_plane_is": "no mirror or glide plane", "disturbed_atoms_per_nm2": 32.8, "net_bonds_missing_per_nm2": 2.7, "shortest_distances_A": {"bicrystal": {"Si–Si": 2.42, "Si–Ti": 2.49, "Ti–Ti": 3.11}, "bulk": {"Si–Si": 2.52, "Si–Ti": 2.55, "Ti–Ti": 3.19}}}, "structure_at_2.74_guests_per_nm2": {"guest's_place_among_the_atoms_between_counted_from_0": 32, "repeat_in_the_plane_A": [[4.885, 0.0, 0.0], [1.3787, 7.4844, 0.0]], "lower_crystal": {"fills_the_heights_below_A": 2.981, "vectors_A": [[-4.885, 0.0, 0.0], [-1.3787, -7.4844, 0.0], [-2.5475, -3.482, 2.2912]], "atoms_A": [["Ti", 2.494, 3.417, 12.432], ["Ti", 3.768, 4.027, 9.568], ["Si", 5.042, 3.903, 5.587], ["Si", 5.042, 5.372, 7.821], ["Si", 3.768, 2.501, 7.249], ["Si", 3.768, 5.554, 11.888]]}, "atoms_between_A": [["Si", 3.874, 4.853, 3.246], ["Ti", 5.043, 2.379, 3.268], ["Si", 2.703, 7.383, 3.301], ["Si", 1.43, 5.987, 4.96], ["Ti", 2.599, 3.508, 4.99], ["Si", 3.768, 1.031, 5.016], ["Si", 1.327, 1.371, 5.53], ["Ti", 3.871, 6.379, 5.557], ["Si", 5.043, 3.902, 5.589], ["Si", 3.766, 2.502, 7.245], ["Ti", 0.054, 0.022, 7.277], ["Si", 2.597, 5.039, 7.309], ["Si", 5.041, 5.377, 7.826], ["Ti", 1.322, 2.899, 7.855], ["Si", 2.497, 0.41, 7.872], ["Si", 2.594, 6.499, 9.522], ["Ti", 3.758, 4.022, 9.547], ["Si", 4.928, 1.549, 9.588], ["Si", 2.49, 1.907, 10.101], ["Si", 1.317, 4.42, 10.154], ["Ti", 5.033, 6.906, 10.246], ["Si", 4.911, 3.046, 11.776], ["Ti", 1.253, 0.503, 11.793], ["Si", 3.733, 5.536, 11.989], ["Si", 1.319, 5.791, 12.392], ["Ti", 2.461, 3.377, 12.489], ["Si", 3.693, 1.07, 12.5], ["Si", 0.956, 1.844, 14.028], ["Si", 3.539, 7.077, 14.151], ["Ti", 4.858, 4.442, 14.177], ["Si", 5.977, 6.675, 14.803], ["Si", 2.417, 3.941, 14.948], ["Ru", 3.555, 1.601, 14.982], ["Si", 3.676, 5.492, 16.388], ["Ti", 1.102, 0.41, 16.518], ["Si", 4.828, 2.892, 16.585], ["Ti", 1.23, 5.064, 17.006], ["Si", 2.364, 2.555, 17.083], ["Si", 3.547, 0.058, 17.138], ["Si", 4.822, 1.435, 18.774], ["Ti", 3.663, 3.896, 18.778], ["Si", 2.481, 6.363, 18.815], ["Si", 4.928, 6.029, 19.329], ["Ti", 2.377, 1.019, 19.361], ["Si", 1.219, 3.513, 19.396], ["Si", 2.491, 4.904, 21.048], ["Ti", 6.201, 7.378, 21.07], ["Si", 3.651, 2.373, 21.109], ["Si", 1.208, 2.032, 21.621], ["Ti", 4.929, 4.51, 21.636], ["Si", 3.759, 6.983, 21.676], ["Si", 3.653, 0.9, 23.334], ["Ti", 2.487, 3.377, 23.369], ["Si", 1.316, 5.851, 23.39]], "upper_crystal": {"fills_the_heights_above_A": 23.653, "vectors_A": [[4.885, 0.0, 0.0], [1.3787, 7.4844, 0.0], [2.5475, 3.482, 2.2912]], "atoms_A": [["Ti", 3.76, 3.987, 26.23], ["Ti", 2.486, 3.376, 23.366], ["Si", 1.212, 3.501, 19.385], ["Si", 1.212, 2.031, 21.619], ["Si", 2.486, 4.903, 21.046], ["Si", 2.486, 1.85, 25.686]]}}, "run_times": ["r²SCAN relaxation between two leads, in our DFT code (90 atoms): 16 s on one H200.", "r²SCAN relaxation of a bicrystal and its third vector, in our DFT code (144 atoms): 16 s on one H100.", "r²SCAN relaxation of a bicrystal and its third vector, in our DFT code (144 atoms): 300 s on 32 vCPUs (Intel Xeon).", "r²SCAN relaxation between two leads, in our DFT code, 2 runs (90 to 180 atoms): 115 to 214 s each on 32 vCPUs (AMD EPYC 9755).", "r²SCAN transmission in our DFT code, 2 runs (132 to 264 atoms): 1,192 to 2,882 s each on 32 vCPUs (AMD EPYC, AMD EPYC 9755).", "PBEsol transmission in our DFT code, 2 runs (132 to 264 atoms): 947 to 2,909 s each on 32 vCPUs (AMD EPYC 9755).", "LAK transmission in our DFT code, 3 runs (132 to 264 atoms): 1,570 to 4,769 s each on 32 vCPUs (AMD EPYC 9755, Intel Xeon).", "r²SCAN transmission in our DFT code (132 atoms): 93 s on one H100.", "PBEsol transmission in our DFT code (132 atoms): 87 s on one H100.", "r²SCAN relaxation of a bicrystal and its third vector, in our DFT code, 2 runs (72 atoms): 118 to 126 s each on 16 vCPUs (AMD EPYC 9755, Intel Xeon Platinum 8375C)."]}